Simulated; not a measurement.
{"formula": "Co2NiPd6", "space_group": "C2/m", "property": "electric field gradients and quadrupole couplings", "method": {"name": "r²SCAN", "program": "our DFT code", "known_error": "In our tests on 74 crystals, none a known magnet or with a U, 83 quadrupole couplings lay typically 10% from the measured ones, but small ones can be far off, and in four salts with nearly degenerate d orbitals Fe's Mössbauer splittings were mostly 1.6 to 3 times too large."}, "notes": ["The gradients are for atoms at rest. Vzz is the tensor's principal value of largest size. A coupling is the size of eQVzz/h, for the isotope's tabulated quadrupole moment Q (Stone, IAEA, INDC(NDS)-0833, 2021). A site's number counts its element's sites in the structure's order.", "The gradient at Ni is less sure than the known error says. In our repeats of gradients over 0.3 × 10²¹ V/m² that passed our other checks, our DFT code's and VASP's sizes differed by over a quarter at 17 of 48 sites of Ni and 12 of 44 of Ir, against 4% of all others.", "The gradients are those of the magnetic state, whose order, uneven filling of the orbitals or slight distortion can give a site a gradient or an asymmetry that the structure's symmetry forbids. Where it makes a site's atoms differ, the largest is given. An NQR line leaves out the hyperfine field of that order, which would split it.", "The remaining notes are on the crystal's structure and ground state.", "r²SCAN puts the magnetic metals Cr, Fe and Co too low in energy beside many of their compounds, so one that has been made can seem unstable, most of all where that element is among its competing phases.", "r²SCAN can give a metal moments that are too large, or that the real one lacks, and can choose the wrong order."], "caution": "Some of these results are doubtful; see the notes after them.", "structure": {"cell": {"a": 10.87, "b": 3.882, "c": 6.156, "beta": 106.83}, "sites": [["Co", "4i", 0.4433, 0, 0.6538], ["Ni", "2a", 0, 0, 0], ["Pd", "4i", 0.1045, 0, 0.675], ["Pd", "4i", 0.2147, 0, 0.3314], ["Pd", "4i", 0.3453, 0, 0.9973]], "relaxed_in": "r²SCAN", "starting_structure": "a calculated one from the Alexandria database"}, "values": {"sites": {"Co": {"Vzz_1e21_V_per_m2": 3.6, "asymmetry": 0.24, "Vzz_axis": "at 25° to its shortest bond (to Co)", "isotope": "59Co", "quadrupole_coupling_size_MHz": 36.6, "highest_NQR_line_MHz": 7.79}, "Ni": {"Vzz_1e21_V_per_m2": 2.9, "asymmetry": 0.87, "isotope": "61Ni", "quadrupole_coupling_size_MHz": 11.3, "highest_NQR_line_MHz": 6.35}, "Pd1": {"Vzz_1e21_V_per_m2": -1.55, "asymmetry": 0.64, "isotope": "105Pd", "quadrupole_coupling_size_MHz": 24.7, "highest_NQR_line_MHz": 6.94}, "Pd2": {"Vzz_1e21_V_per_m2": -1.29, "asymmetry": 0.61, "isotope": "105Pd", "quadrupole_coupling_size_MHz": 20.5, "highest_NQR_line_MHz": 5.79}, "Pd3": {"Vzz_1e21_V_per_m2": 1.62, "asymmetry": 0.28, "isotope": "105Pd", "quadrupole_coupling_size_MHz": 25.9, "highest_NQR_line_MHz": 7.67}}}, "ground_state": {"method": "r²SCAN", "program": "our DFT code", "energy_above_hull_meV_per_atom": 16, "magnetic_order": "ferromagnetic"}, "notes_on_the_results": {"notes": ["By Löwdin's projections, Co's d orbitals hold 7.54 electrons, and dxy + dx²−y² − (dxz + dyz)/2 − dz² is +0.14, with z along the axis of Vzz. These counts move charge from anions to cations, so they compare only between sites with like neighbours, and to about 0.03 electron. A positive imbalance makes Vzz more positive, but uneven p orbitals, which aren't counted, often outweigh it.", "The gradient at Pd1, Pd2 and Pd3 is what is left of large parts that cancel. In our repeats of gradients over 0.3 × 10²¹ V/m² that passed our other checks, our DFT code's and VASP's sizes differed by over a quarter at 3 of 36 sites of Pd and 12 of 55 of Pt.", "At Ni, Pd1, Pd2 and Pd3, a coarser mesh of k-points may change the gradient by up to a quarter, or by 0.04 × 10²¹ V/m² where it is small.", "Where the asymmetry is near 1, Vzz's sign and axis say little.", "The remaining notes are on the crystal's structure and ground state.", "The crystal lies 16 meV per atom above another structure of this formula, one built by analogy with a form of Fe₂NiPd₆, in space group Fmmm."]}, "run_times": {"this_property": ["Our DFT code, r²SCAN single point with electric field gradients, 2 runs (9 atoms, spin-polarised): 2.8 min (1,617 k-points) and 9.6 min (3,159 k-points) on 16 vCPUs.", "Our DFT code, r²SCAN single point (9 atoms, 800 k-points, spin-polarised): 2.3 min on 16 vCPUs (Intel Xeon).", "Together these used 3.9 vCPU-hours."]}}